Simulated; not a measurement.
{"formula": "TaRhGe", "space_group": "Pnma", "property": "surface energy and work function", "of": {"face": "(1 0 0)", "termination": "Ta, with Rh at 0.74 Å beneath it as cut"}, "method": {"name": "r²SCAN on a slab", "program": "dft", "known_error": "In our r²SCAN tests, work functions were 0.2 eV too low on average and up to 0.7 (37 faces of 16 crystals), and five elements' mean surface energies within 21% of measurement; compounds' are untested."}, "notes": ["The surface stress is rough: in our test on one face of a metal, it went from 0.8 to 1.9 N/m with the mesh and the thickness.", "The cut breaks 21.1 Ta–Rh (2.93 to 3.05 Å), 14.1 Ta–Ge (2.69 Å), 14.1 Ta–Ta (3.28 to 3.39 Å), 7.0 Rh–Ge (2.51 Å) and 7.0 Rh–Rh (2.82 Å) bonds per nm², for the two new faces together.", "The slab is bare and stoichiometric. A learned potential (PET-OMat) chose its cut and starting positions, from which r²SCAN relaxed it. A reconstruction may have been missed, and no other thickness was tried.", "The values leave out spin–orbit coupling.", "The remaining notes are on the crystal's structure and ground state.", "A real form can lie above another if it is made at high pressure or temperature. DFT can also misrank two forms, as r²SCAN puts rutile above anatase, and hcp Co above bcc."], "values": {"surface_energy_J_per_m2": 2.78, "work_function_eV": 3.78, "tensile_surface_stress_averaged_over_directions_N_per_m": -5.0, "outer_atoms_move_out_from_slab_middle_A": {"Ta": -0.57}}, "structure": {"cell": {"a": 6.432, "b": 3.827, "c": 7.426}, "sites": [["Ta", "4c", 0.0279, 0.25, 0.1777], ["Rh", "4c", 0.1436, 0.25, 0.5632], ["Ge", "4c", 0.26, 0.25, 0.8759]], "relaxed_in": "r²SCAN", "starting_structure": "a calculated one from the Materials Project", "slab": {"atoms": 24, "thickness_A": 12.9, "surface_cell": {"a": 3.83, "b": 7.43, "gamma": 90.0}}}, "ground_state": {"method": "r²SCAN", "program": "dft", "energy_above_hull_meV_per_atom": 27, "magnetic_order": "none"}, "notes_on_the_results": {"notes": ["The remaining notes are on the crystal's structure and ground state.", "The crystal lies 27 meV per atom above another structure of this formula, one built by analogy with a form of TaRhSn, in space group F-43m."]}, "run_times": {"this_property": ["The learned potential PET-OMat, first guess at the structure, which DFT may not use (12 atoms): 9 s on 4 vCPUs (Intel Xeon).", "The learned potential PET-OMat, screening and relaxations of candidate slabs, 3 runs (at most 112 atoms): from 47 s (1 face) to 4.8 min (13 faces) on 16 vCPUs, summing to 6.4 min.", "r²SCAN relaxation in a fixed cell (60 atoms, 20 k-points, cell with vacuum, 8 steps): 6 s on one H100 GPU.", "r²SCAN single point (60 atoms, 48 k-points, cell with vacuum): 5 s on one H100 GPU.", "r²SCAN single point (12 atoms, 1,296 k-points): 72 s on 4 vCPUs (AMD EPYC).", "r²SCAN relaxation in a fixed cell, 2 runs (24 atoms, cell with vacuum): 27 s (60 k-points, 5 steps) and 35 s (50 k-points, 8 steps) on 16 vCPUs (AMD EPYC).", "r²SCAN single point, 4 runs: from 14 s (12 atoms, 1,215 k-points) to 31 s (24 atoms, 135 k-points, cell with vacuum) on 16 vCPUs (AMD EPYC), summing to 89 s.", "Together these used 2.5 vCPU-hours and 12 s of an H100.", "These runs were for 3 cuts of its faces together."]}}